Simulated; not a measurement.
{"formula": "CaMg2Pd2Sn2", "space_group": "R-3m", "property": "electric field gradients and quadrupole couplings", "method": {"name": "r²SCAN", "program": "our DFT code", "known_error": "In our tests on 74 crystals, 83 quadrupole couplings of various elements lay typically 10% from the measured ones, and within 25% four times in five, though small ones can be far off."}, "notes": ["The gradients are for atoms at rest. Vzz is the tensor's principal value of largest size. A coupling is the size of eQVzz/h, for the isotope's tabulated quadrupole moment Q (Stone, IAEA, INDC(NDS)-0833, 2021).", "Spin–orbit coupling is left out, which can move the gradients at and beside Sn. In our tests it moved some heavy elements' by next to nothing, and Bi's in Bi₂Se₃ by over half.", "The gradient at Pd is what is left of large parts that cancel. In our repeats of gradients over 0.3 × 10²¹ V/m² that passed our other checks, our DFT code's and VASP's sizes differed by over a quarter at 3 of 36 sites of Pd and 12 of 55 of Pt."], "caution": "Some of these results are doubtful; see the notes after them.", "structure": {"cell": {"a": 4.518, "c": 25.744}, "sites": [["Ca", "3a", 0, 0, 0], ["Mg", "6c", 0, 0, 0.1389], ["Pd", "6c", 0, 0, 0.4421], ["Sn", "6c", 0, 0, 0.2563]], "relaxed_in": "r²SCAN", "starting_structure": "a calculated one from the Alexandria database"}, "values": {"sites": {"Ca": {"Vzz_1e21_V_per_m2": 0.15, "asymmetry": 0.0, "isotope": "43Ca", "quadrupole_coupling_size_MHz": 0.153, "highest_NQR_line_MHz": 0.033}, "Mg": {"Vzz_1e21_V_per_m2": 0.9, "asymmetry": 0.0, "Vzz_axis": "along c (towards a neighbouring Sn)", "isotope": "25Mg", "quadrupole_coupling_size_MHz": 4.33, "highest_NQR_line_MHz": 1.3}, "Pd": {"Vzz_1e21_V_per_m2": 0.43, "asymmetry": 0.0, "isotope": "105Pd", "quadrupole_coupling_size_MHz": 6.92, "highest_NQR_line_MHz": 2.07}, "Sn": {"Vzz_1e21_V_per_m2": -2.32, "asymmetry": 0.0}}}, "ground_state": {"method": "r²SCAN", "program": "our DFT code", "energy_above_hull_meV_per_atom": 85, "magnetic_order": "none"}, "notes_on_the_results": {"notes": ["At Ca, Pd and Sn, a coarser mesh of k-points may change the gradient by up to a quarter, or by 0.04 × 10²¹ V/m² where it is small."]}, "run_times": {"this_property": ["Our DFT code, r²SCAN single point with electric field gradients (7 atoms, 2,916 k-points): 12 s on 16 vCPUs (AMD EPYC).", "Our DFT code, r²SCAN single point with electric field gradients (7 atoms, 1,372 k-points): 17 s on 4 vCPUs (Intel Xeon).", "Together these used 4.3 vCPU-minutes."]}}